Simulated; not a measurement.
{"formula": "Rb4La3BiS8", "space_group": "R-3m", "property": "Bader charges", "method": {"name": "r²SCAN+rVV10, with Bader's analysis of the density", "program": "our DFT code", "known_error": "In our tests on over 100 crystals, our DFT code's and VASP's mean charges of an element differed by 0.01 e in the median, and by about 0.3 e at most, in perchlorates, where our DFT code's match a calculation with all the electrons."}, "notes": ["Sites are numbered by element in the order of the structure's list, and are given only where an element's atoms differ by 0.05 e or more.", "A Bader charge is not an oxidation state: in a salt it's usually smaller, and in an alloy it also counts how the atoms share the space.", "Our own script averages the atoms' charges, and gives any maximum of the density on a bond between two like atoms of a non-metal or metalloid to those atoms.", "The values leave out spin–orbit coupling.", "The remaining notes are on the crystal's structure and ground state.", "Without spin–orbit coupling, the gap in r²SCAN+rVV10 of a compound of Pb, Bi or Po can be far wider than the real one, as it is in PbTe and Bi₂Te₃.", "With spin–orbit coupling a gap in r²SCAN+rVV10 is usually too narrow, so it needn't be nearer the real one than the gap without."], "values": {"mean_charges_e": {"Rb": 0.8, "La": 1.92, "Bi": 1.38, "S": -1.29}, "charges_of_unlike_sites_e": {"S1": -1.36, "S2": -1.27}, "mean_basin_volumes_Å3": {"Rb": 28.3, "La": 21.5, "Bi": 23.0, "S": 34.6}}, "structure": {"cell": {"a": 8.513, "c": 22.819}, "sites": [["Rb", "3a", 0, 0, 0], ["Rb", "9e", 0.5, 0, 0], ["La", "9d", 0.5, 0, 0.5], ["Bi", "3b", 0, 0, 0.5], ["S", "6c", 0, 0, 0.2339], ["S", "18h", 0.1647, 0.8353, 0.5672]], "relaxed_in": "r²SCAN+rVV10", "starting_structure": "a calculated one from the Alexandria database"}, "ground_state": {"method": "r²SCAN+rVV10", "program": "our DFT code", "energy_above_hull_meV_per_atom": 0, "magnetic_order": "none"}, "run_times": {"this_property": ["Our DFT code, r²SCAN+rVV10 single point with Bader charges (16 atoms, 108 k-points): 14 s on 16 vCPUs (Intel Xeon)."]}}